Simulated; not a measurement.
{"formula": "Rb2ZnI4", "space_group": "P2_1/m", "property": "infrared spectrum", "method": {"name": "r²SCAN+rVV10, from the harmonic vibrations at Γ and the Born charges, with the response to a field in r²SCAN", "program": "dft", "known_error": "In our tests of r²SCAN on 200 measured infrared and Raman lines of 41 crystals, half of the frequencies were within 1.6% and nine in ten within 7%, soft ones worst, but no intensity was compared with a measurement."}, "notes": ["By symmetry, the optical modes are 13Ag + 8Bg, seen in Raman spectra alone; and 7Au + 11Bu, seen in infrared spectra alone.", "Only a few kinds of bond are examined in naming a mode's motion, so it may also stretch others.", "The lines are at their harmonic, transverse frequencies, and a negative one is imaginary. Stability away from Γ wasn't calculated. Intensities are areas, averaged over directions and for a mole of the formula as it's written. A relative one has the largest as 100, and is null where symmetry forbids the line. Brackets give the direction of the field that is absorbed. Only the main shares of the kinetic energy are given.", "The values leave out spin–orbit coupling.", "The remaining notes are on the crystal's structure and ground state.", "The gap of a halide in r²SCAN+rVV10 is typically 25 to 35% too narrow, by our tests.", "With spin–orbit coupling a gap in r²SCAN+rVV10 is usually too narrow, so it needn't be nearer the real one than the gap without."], "caution": "Some of these results are doubtful; see the notes after them.", "structure": {"cell": {"a": 7.567, "b": 8.058, "c": 10.287, "beta": 109.81}, "sites": [["Rb", "2e", 0.1942, 0.25, 0.0376], ["Rb", "2e", 0.2967, 0.25, 0.5869], ["Zn", "2e", 0.8037, 0.25, 0.2163], ["I", "2e", 0.5798, 0.25, 0.3596], ["I", "2e", 0.6308, 0.25, 0.9472], ["I", "4f", 0.0256, 0.5066, 0.2799]], "relaxed_in": "r²SCAN+rVV10", "starting_structure": "a calculated one from the Materials Project"}, "values": {"infrared_active_lines": 18, "strongest_line_cm-1": 175, "its_intensity_km_per_mol": 71.4, "total_intensity_km_per_mol": 370, "highest_polar_longitudinal_frequency_cm-1": 198, "lines": [{"frequency_cm-1": -5, "symmetry": "Au (∥ b)", "relative_intensity": 24, "raman_active": false, "kinetic_energy": "I 68%, Rb 31%", "motion": "turns ZnI₄ groups"}, {"frequency_cm-1": 13, "symmetry": "Bg", "relative_intensity": null, "raman_active": true, "kinetic_energy": "I 71%, Rb 29%", "motion": "turns ZnI₄ groups"}, {"frequency_cm-1": 25, "symmetry": "Ag", "relative_intensity": null, "raman_active": true, "kinetic_energy": "I 65%, Rb 27%"}, {"frequency_cm-1": 26, "symmetry": "Bg", "relative_intensity": null, "raman_active": true, "kinetic_energy": "I 90%", "motion": "shifts ZnI₄ groups"}, {"frequency_cm-1": 28, "symmetry": "Au (∥ b)", "relative_intensity": 0, "raman_active": false, "kinetic_energy": "I 98%", "motion": "turns ZnI₄ groups"}, {"frequency_cm-1": 33, "symmetry": "Ag", "relative_intensity": null, "raman_active": true, "kinetic_energy": "I 73%, Rb 16%", "motion": "shifts ZnI₄ groups"}, {"frequency_cm-1": 38, "symmetry": "Bg", "relative_intensity": null, "raman_active": true, "kinetic_energy": "I 60%, Rb 39%"}, {"frequency_cm-1": 41, "symmetry": "Au (∥ b)", "relative_intensity": 0, "raman_active": false, "kinetic_energy": "Rb 97%"}, {"frequency_cm-1": 41, "symmetry": "Ag", "relative_intensity": null, "raman_active": true, "kinetic_energy": "I 76%, Rb 15%"}, {"frequency_cm-1": 43, "symmetry": "Bg", "relative_intensity": null, "raman_active": true, "kinetic_energy": "I 70%, Rb 23%"}, {"frequency_cm-1": 44, "symmetry": "Bu (⊥ b)", "relative_intensity": 2, "raman_active": false, "kinetic_energy": "I 65%, Rb 34%"}, {"frequency_cm-1": 48, "symmetry": "Bu (⊥ b)", "relative_intensity": 4, "raman_active": false, "kinetic_energy": "I 66%, Rb 33%"}, {"frequency_cm-1": 50, "symmetry": "Ag", "relative_intensity": null, "raman_active": true, "kinetic_energy": "I 77%, Rb 22%", "motion": "bends ZnI₄ groups"}, {"frequency_cm-1": 51, "symmetry": "Bg", "relative_intensity": null, "raman_active": true, "kinetic_energy": "Rb 70%, I 30%"}, {"frequency_cm-1": 53, "symmetry": "Au (∥ b)", "relative_intensity": 2, "raman_active": false, "kinetic_energy": "I 96%", "motion": "bends ZnI₄ groups"}, {"frequency_cm-1": 54, "symmetry": "Ag", "relative_intensity": null, "raman_active": true, "kinetic_energy": "Rb 62%, I 30%"}, {"frequency_cm-1": 57, "symmetry": "Au (∥ b)", "relative_intensity": 4, "raman_active": false, "kinetic_energy": "I 63%, Rb 20%, Zn 17%", "motion": "bends ZnI₄ groups"}, {"frequency_cm-1": 61, "symmetry": "Bg", "relative_intensity": null, "raman_active": true, "kinetic_energy": "I 82%", "motion": "bends ZnI₄ groups"}, {"frequency_cm-1": 62, "symmetry": "Bu (⊥ b)", "relative_intensity": 33, "raman_active": false, "kinetic_energy": "Rb 56%, I 35%"}, {"frequency_cm-1": 65, "symmetry": "Bu (⊥ b)", "relative_intensity": 0, "raman_active": false, "kinetic_energy": "I 58%, Rb 25%, Zn 17%", "motion": "bends ZnI₄ groups"}, {"frequency_cm-1": 65, "symmetry": "Au (∥ b)", "relative_intensity": 37, "raman_active": false, "kinetic_energy": "I 73%, Rb 23%"}, {"frequency_cm-1": 67, "symmetry": "Ag", "relative_intensity": null, "raman_active": true, "kinetic_energy": "Rb 71%, I 27%"}, {"frequency_cm-1": 69, "symmetry": "Bg", "relative_intensity": null, "raman_active": true, "kinetic_energy": "I 68%, Rb 32%"}, {"frequency_cm-1": 70, "symmetry": "Ag", "relative_intensity": null, "raman_active": true, "kinetic_energy": "Rb 77%, I 21%"}, {"frequency_cm-1": 72, "symmetry": "Bu (⊥ b)", "relative_intensity": 25, "raman_active": false, "kinetic_energy": "I 51%, Rb 49%"}, {"frequency_cm-1": 77, "symmetry": "Bu (⊥ b)", "relative_intensity": 49, "raman_active": false, "kinetic_energy": "Rb 78%, I 21%"}, {"frequency_cm-1": 77, "symmetry": "Ag", "relative_intensity": null, "raman_active": true, "kinetic_energy": "I 83%", "motion": "bends ZnI₄ groups"}, {"frequency_cm-1": 82, "symmetry": "Ag", "relative_intensity": null, "raman_active": true, "kinetic_energy": "Rb 50%, I 45%"}, {"frequency_cm-1": 82, "symmetry": "Bu (⊥ b)", "relative_intensity": 17, "raman_active": false, "kinetic_energy": "I 74%", "motion": "bends ZnI₄ groups"}, {"frequency_cm-1": 94, "symmetry": "Ag", "relative_intensity": null, "raman_active": true, "kinetic_energy": "Rb 49%, I 47%"}, {"frequency_cm-1": 94, "symmetry": "Bu (⊥ b)", "relative_intensity": 19, "raman_active": false, "kinetic_energy": "Rb 62%, I 37%"}, {"frequency_cm-1": 130, "symmetry": "Ag", "relative_intensity": null, "raman_active": true, "kinetic_energy": "I 97%", "motion": "stretches Zn–I symmetrically"}, {"frequency_cm-1": 130, "symmetry": "Bu (⊥ b)", "relative_intensity": 8, "raman_active": false, "kinetic_energy": "I 97%", "motion": "stretches Zn–I symmetrically"}, {"frequency_cm-1": 173, "symmetry": "Ag", "relative_intensity": null, "raman_active": true, "kinetic_energy": "Zn 68%, I 32%", "motion": "stretches Zn–I antisymmetrically"}, {"frequency_cm-1": 175, "symmetry": "Au (∥ b)", "relative_intensity": 100, "raman_active": false, "kinetic_energy": "Zn 70%, I 30%", "motion": "stretches Zn–I antisymmetrically"}, {"frequency_cm-1": 176, "symmetry": "Bg", "relative_intensity": null, "raman_active": true, "kinetic_energy": "Zn 70%, I 30%", "motion": "stretches Zn–I antisymmetrically"}, {"frequency_cm-1": 176, "symmetry": "Bu (⊥ b)", "relative_intensity": 97, "raman_active": false, "kinetic_energy": "Zn 68%, I 31%", "motion": "stretches Zn–I antisymmetrically"}, {"frequency_cm-1": 185, "symmetry": "Ag", "relative_intensity": null, "raman_active": true, "kinetic_energy": "Zn 71%, I 29%", "motion": "stretches Zn–I antisymmetrically"}, {"frequency_cm-1": 187, "symmetry": "Bu (⊥ b)", "relative_intensity": 96, "raman_active": false, "kinetic_energy": "Zn 71%, I 29%", "motion": "stretches Zn–I antisymmetrically"}]}, "ground_state": {"method": "r²SCAN+rVV10", "program": "dft", "energy_above_hull_meV_per_atom": 0, "magnetic_order": "none"}, "notes_on_the_results": {"notes": ["The second strongest line, at 176 cm⁻¹, is 97% as strong as the strongest, so a small error could make them change places.", "The Born charges, as means over directions and each element's atoms, are 1.25 for Rb, 1.80 for Zn and −1.07 for I. A line's dipole needn't follow from the mean Born charges, since their principal values run from −1.71 to −0.77 for I.", "The lowest vibration at Γ, at 5i cm⁻¹, is too near zero to tell whether the crystal would distort."]}, "run_times": {"this_property": ["r²SCAN+rVV10 finite-difference Γ-point phonons with their ground state (14 atoms, 3×3×3 k-mesh): 2.2 min on 16 vCPUs (AMD EPYC).", "r²SCAN DFPT permittivity and Born charges with their ground state (14 atoms, 3×3×3 k-mesh, further k-points of its own for the field's response): 69 s on 16 vCPUs (AMD EPYC).", "Together these used 53 vCPU-minutes."]}}